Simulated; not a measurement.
{"formula": "Pd5AgGe2", "space_group": "Immm", "property": "orbital make-up of the electronic states", "method": {"name": "r²SCAN, with Löwdin's projections of the states", "program": "our DFT code", "known_error": "In our tests on 61 crystals, our DFT code and VASP agreed within 0.05 eV on a centre and 1 point on a share nine times in ten, but another choice of orbitals often changes a share by 10 to 60% of itself, and typically moves a centre by 0.1 eV, or by 0.3 for an early metal's d and 0.7 for a metal's p."}, "notes": ["Our DFT code projects the states on free atoms' orbitals, made orthogonal by Löwdin's method, and our own script averages over energy, so counts and shares are approximate.", "A shell's centre is the mean energy of the middle 80% of its filled states, over all its element's atoms, and its marks are the means around their 10% and 90% points. Its count includes its share of the bonds, so a formally empty shell has one too.", "Energies are from the Fermi level, and states are counted down to −12 eV, or −17 for Ge 4s and Ge 4p. A shell may have gaps between its marks, so its centre is a mean and needn't be a level. Weight in a distant band can pull a mark far out, and the centre too.", "Densities of states are of both spins, and are converged to about 5%, except beside narrow peaks and in dips. Those at the Fermi level are averaged over about 0.1 eV, so beside a steep edge they take in its tail.", "The rest of the states lies in shells that aren't named, such as most elements' outer s, or in no orbital, as between the atoms. Most metals' empty p shells aren't projected on, so their neighbours' counts and shares take in part of that weight."], "structure": {"cell": {"a": 3.049, "b": 7.462, "c": 11.046}, "sites": [["Pd", "2a", 0, 0, 0], ["Pd", "8l", 0, 0.254, 0.3639], ["Ag", "2d", 0.5, 0, 0.5], ["Ge", "4i", 0, 0, 0.2241]], "relaxed_in": "r²SCAN", "starting_structure": "a calculated one from the Alexandria database"}, "values": {"filled_shells": {"Pd 4d": {"electrons_per_atom": 9.3, "centre_eV": -3.09, "lower_mark_eV": -5.2, "upper_mark_eV": -1.3}, "Ag 4d": {"electrons_per_atom": 9.9, "centre_eV": -4.34, "lower_mark_eV": -5.4, "upper_mark_eV": -2.6}, "Ge 4s": {"electrons_per_atom": 1.5, "centre_eV": -9.07, "lower_mark_eV": -11.1, "upper_mark_eV": -1.8}, "Ge 4p": {"electrons_per_atom": 2.6, "centre_eV": -4.39, "lower_mark_eV": -6.5, "upper_mark_eV": -1.0}}, "states_at_the_fermi_level_per_eV_per_atom": 0.34, "mean_states_per_eV_per_atom_in_ranges_from_the_fermi_level": {"−1.5 to 0 eV": 0.64, "−0.3 to 0 eV": 0.33, "0 to 0.3 eV": 0.34, "0 to 1.5 eV": 0.33}, "shares_at_the_fermi_level_percent": {"Pd 4d": 45, "Ge 4p": 24, "Ge 4s": 8, "Ag 4d": 1, "the rest": 21}, "states_at_the_fermi_level_per_eV_per_atom_of_its_element": {"Pd 4d": 0.25, "Ag 4d": 0.041, "Ge 4s": 0.11, "Ge 4p": 0.33}}, "ground_state": {"method": "r²SCAN", "program": "our DFT code", "energy_above_hull_meV_per_atom": 92, "magnetic_order": "none"}, "notes_on_the_results": {"notes": ["Within 1.5 eV of the Fermi level the density of states, per eV and atom and averaged over about 0.1 eV, is highest (1.19) at −1.25 eV. Within 1.5 eV of the Fermi level it is lowest (0.25) at +1.20 eV."]}, "run_times": {"this_property": ["Our DFT code, r²SCAN single point with density of states (8 atoms, 13×13×13 k-mesh, 23×23×23 k-mesh for the density of states): 93 s on 16 vCPUs (AMD EPYC)."]}}